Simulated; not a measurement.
{"formula": "VCl2", "space_group": "P-3m1", "property": "relaxed structure and ground state", "method": {"name": "r²SCAN+rVV10", "program": "dft", "in_general": "The crystal is relaxed with density functional theory in a plane-wave PAW code, using r²SCAN+rVV10, with spin. That is r²SCAN, a meta-GGA functional, with the nonlocal rVV10 term for dispersion forces. DFT starts from a learned potential's guess (PET-MAD or PET-OMat) where that lies near the starting structure, and from the starting structure too where the guess goes far. A few collinear magnetic orders are tried wherever a moment survives, and the relaxation keeps the starting symmetry unless such an order lowers it. All this is at 0 K, for perfectly ordered crystals, without zero-point energy, spin–orbit coupling or a Hubbard U."}, "caution": "Some of these results are doubtful; see the notes after them.", "structure": {"cell": {"a": 3.543, "c": 5.82}, "sites": [["V", "1a", 0, 0, 0], ["Cl", "2d", "1/3", "2/3", 0.2396]], "relaxed_in": "r²SCAN+rVV10", "starting_structure": "a calculated one from the Materials Project", "before_relaxation": {"space_group": "P-3m1", "cell": {"a": 3.639, "c": 6.091}, "sites": [["V", "1a", 0, 0, 0], ["Cl", "2d", "1/3", "2/3", 0.2217]]}}, "values": {"volume_Å3_per_atom": 21.09, "density_g_per_cm3": 3.2, "formation_energy_eV_per_atom": -1.771, "cohesive_energy_eV_per_atom": 4.29, "band_gap_eV": 2.51, "least_direct_gap_eV": 2.51, "magnetic_order": "antiferromagnetic", "net_spin_moment_μB_per_formula_unit": 0.0, "largest_atomic_spin_moment_μB": 2.42}, "measured": ["Measured at an unlisted temperature: a = 3.600 Å and c = 5.830 Å (Acta Chemica Scandinavica 13, 2146, 1959; COD 1528165). The relaxed volume is 3.3% smaller. Only the cell is compared, since that entry's coordinates are uncertain."], "notes_on_the_results": {"notes": ["Relaxed VCl₂: space group P-3m1, 3 atoms in the primitive cell, 21.09 Å³ per atom, 3.20 g/cm³", "Neighbours: V has 6 Cl at 2.48 Å [VCl₆ octahedron]. Cl has 3 V at 2.48 Å. The shortest V–V distance is 3.54 Å.", "The strongest bonds, judged by their lengths, form layers, and the shortest contact between those is Cl–Cl at 3.66 Å.", "Formation energy: −1.771 eV per atom, from bcc V (space group Im-3m) and Cl₂ molecules.", "Cohesive energy: 4.29 eV per atom, from free atoms. The elements' own are V 4.93, Cl 1.31. The calculated values leave out spin–orbit coupling.", "Magnetism: antiferromagnetic, with no net moment. Spins are opposed in 2/3 of the V–V pairs at 3.54 Å. The moments within atomic spheres, whose radii are about 0.4 of each atom's shortest bond and so grow with it, are V ±2.42 μB.", "This is the lowest state found from nine collinear starts. On the structure relaxed from parallel spins, rougher runs with fewer k-points give the states these energies in meV per V, by the share of V–V pairs that are opposed: this order (2/3 at 3.62 Å, all at 5.70 Å and 1/3 at 6.27 Å), −36; 2/3 at 3.62 Å, half at 5.70 Å and 1/3 at 6.27 Å, −36; 2/3 at 3.62 Å, none at 5.70 Å and 1/3 at 6.27 Å, −36; 2/3 at 3.62 Å, all at 5.70 Å and 2/3 at 6.27 Å, −36; parallel, 0. With each relaxed and with the full k-points, this state lies 57 meV per V below parallel spins. The list leaves out further states, from −36 up.", "By our own fit to the orders' energies, the V–V pairs at 3.62 Å favour opposed spins, yet this order has 1/3 of them parallel. So a non-collinear order, which this search leaves out, is likely to be lower on the undistorted crystal, although this order's distortion can make up for that.", "This order strains the crystal by up to 1.0% and shifts atoms by up to 0.05 Å, which is averaged out in the structure above.", "Band gap (r²SCAN+rVV10): 2.51 eV, direct. That is in the zone of the magnetic cell, which is 4 times as large as the crystal's primitive cell and folds its bands."]}, "run_times": {"this_calculation": ["r²SCAN+rVV10 single point, 11 runs: from 5 s (3 atoms, 196 k-points, spin-polarised) to 21 s (12 atoms, 48 k-points, spin-polarised, light settings) on 4 vCPUs (Intel Xeon), summing to 96 s.", "r²SCAN+rVV10 single point (12 atoms, 48 k-points, spin-polarised, light settings): 4 s on 16 vCPUs (AMD EPYC).", "r²SCAN+rVV10 relaxation, 2 runs (3 atoms, 196 k-points, spin-polarised): 8 s (2 steps) and 9 s (7 steps) on 4 vCPUs (Intel Xeon).", "r²SCAN+rVV10 relaxation, 5 runs (spin-polarised): from 5 s (6 atoms, 64 k-points, 8 steps) to 34 s (12 atoms, 32 k-points, 7 steps) on 16 vCPUs, summing to 81 s.", "r²SCAN+rVV10 single point with band energies, 3 runs (12 atoms, 288 k-points, spin-polarised): from 10 s (bands at 15 k-points) to 14 s (bands at 66 k-points) on 16 vCPUs, summing to 35 s.", "Together these used 40 vCPU-minutes."]}}